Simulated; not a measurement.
{"formula": "Pt2Ge", "space_group": "P-62m", "property": "relaxed structure and ground state", "method": {"name": "AM05", "program": "VASP 6.6.1", "in_general": "The crystal is relaxed with density functional theory in VASP, a plane-wave PAW code, using AM05, a GGA functional, with spin. DFT starts from a learned potential's guess (PET-MAD or PET-OMat) where that lies near the starting structure, and from the starting structure too where the guess goes far. A few collinear magnetic orders are tried wherever a moment survives, and the relaxation keeps the starting symmetry unless such an order lowers it. All this is at 0 K, for perfectly ordered crystals, without zero-point energy, spin–orbit coupling, a Hubbard U or long-range dispersion forces. VASP gives the energies, forces and stresses, and our own optimiser moves the atoms and the cell, with the stress corrected for the finite cutoff."}, "structure": {"cell": {"a": 6.744, "c": 3.452}, "sites": [["Pt", "3f", 0.3781, 0, 0], ["Pt", "3g", 0.7162, 0, 0.5], ["Ge", "1a", 0, 0, 0], ["Ge", "2d", "1/3", "2/3", 0.5]], "relaxed_in": "AM05", "starting_structure": "a calculated one from the Materials Project", "before_relaxation": {"space_group": "P-62m", "cell": {"a": 6.744, "c": 3.541}, "sites": [["Pt", "3f", 0.3782, 0, 0], ["Pt", "3g", 0.7169, 0, 0.5], ["Ge", "1a", 0, 0, 0], ["Ge", "2d", "1/3", "2/3", 0.5]]}}, "values": {"volume_Å3_per_atom": 15.11, "density_g_per_cm3": 16.95, "formation_energy_eV_per_atom": -0.383, "band_gap_eV": 0.0, "magnetic_order": "none"}, "notes_on_the_results": {"notes": ["Relaxed Pt₂Ge: space group P-62m, 9 atoms in the primitive cell, 15.11 Å³ per atom, 16.95 g/cm³", "Neighbours: Pt1 has 5 Ge (1 at 2.55 and 4 at 2.73 Å) and 6 Pt (2 at 2.86 and 4 at 2.87 Å). Pt2 has 4 Ge (2 at 2.43 and 2 at 2.58 Å) and 6 Pt (2 at 2.86 and 4 at 2.87 Å). Ge1 has 9 Pt (3 at 2.55 and 6 at 2.58 Å) [tricapped trigonal prism]. Ge2 has 9 Pt (3 at 2.43 and 6 at 2.73 Å). The shortest Ge–Ge distance is 3.45 Å.", "Formation energy: −0.383 eV per atom, from fcc Pt (space group Fm-3m) and Ge (space group Fd-3m).", "Magnetism: no moments. No lower state came from starting with parallel spins.", "Band gap (AM05): none, so it is a metal. Its electrons could fill whole bands, but these overlap the next by at least 1.32 eV. The density of states at the Fermi level, averaged over about 0.1 eV, is 0.19 per eV per atom."]}, "run_times": {"this_calculation": ["VASP, AM05 single point, 4 runs (9 atoms): from 32 s (225 k-points, light settings) to 62 s (432 k-points) on 16 vCPUs, summing to 3.4 min.", "The learned potential PET-OMat, finite-difference Hessian to precondition DFT's relaxation, 2 runs (9 atoms): 8 to 10 s each on 4 vCPUs (AMD EPYC).", "VASP, AM05 relaxation, 2 runs (9 atoms): 2.5 min (225 k-points, 4 steps) and 2.8 min (432 k-points, 3 steps) on 16 vCPUs.", "VASP, AM05 single point with band energies (9 atoms, 432 k-points, bands at 98 k-points): 2.3 min on 16 vCPUs (AMD EPYC).", "Together these used 3.0 vCPU-hours."]}}